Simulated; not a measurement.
{"material": "amorphous SiO₂/largely crystalline HfO₂ with an oxide layer of 75% Ga and 25% Ti", "family": "dipole layers between amorphous silica and largely crystalline hafnia", "design": {"dopant": "Ga", "codopant": "Ti", "share": 25}, "added_cations_1e14_per_cm2": {"Ga": 5.44, "Ti": 1.81}, "method": "Learned potentials made this structure. NEP89 quenched the two films, and PET-MAD relaxed them, and then, with every mass set to 25 u, melted the middle of the stack at 5000 K, held it at 3200 K for 4.5 ps, cooled it to 1400 K in 9 ps and then to 100 K, and relaxed it. r²SCAN at 500 eV (PAW, Γ point, dipole correction) then relaxed it for up to 12 steps, towards 0.12 eV/Å. Atoms tagged 0 stayed where the potentials put them, and those tagged 2 moved as one body. The undoped stacks' and crystalline oxides' values were calculated beforehand in the DFT code, with the same PAW files. A threshold shift is the vacuum step of a blank, which is the same stack with a layer of HfO₂, less this stack's.", "check_against_measurements": "This method missed its check: for six elements, differences between mean shifts were 0.32 V off, where 0.25 was allowed and predicting no change gives 0.44. That supports a large change's direction, and not its size. The other quantities are unchecked. No measured shift was compared for Ga. Measured with Ti alone, in other stacks: about +0.25 V for 1 nm of its oxide (Maeng et al., Applied Physics Letters 96, 082905, 2010).", "limits": "There is no silicon channel, gate metal or fixed charge, and the layer was put at the interface by hand. The potentials have no explicit long-range electrostatics. PET-MAD's energies favour large dipoles more than r²SCAN's do, so it probably exaggerates differences between layers. The slab's free faces can set its gap. The melt's height is fixed by an assumed volume for each oxide, which the added thickness mostly repeats.", "note": "This is one small glass. Its step scatters from glass to glass by 0.6 to 1.2 V, depending on the layer, so only the mean of many is a prediction. A state's shares are as the DFT code divides it among the atoms, and another division would give other shares.", "zero_of_the_shifts": "The blank only adds HfO₂ to HfO₂, which should shift nothing, yet its vacuum step lies 0.26 ± 0.05 V from that of the stack with no layer, for an unknown cause. So the zero of these shifts is unsure by about that much, and those from the blank were mostly more negative than the measured ones.", "threshold_shift_of_all_cells_V": {"mean": 0.077, "standard_error": 0.066, "cells": 128, "mean_from_the_stack_with_no_layer": 0.342}, "r2SCAN": {"vacuum_step_hafnia_less_silica_eV": -1.429, "slab_gap_eV": 3.157, "highest_filled_state_shares": {"O": 0.93, "Si": 0.06, "Hf": 0.0, "Ga": 0.0, "Ti": 0.0}, "lowest_empty_state_shares": {"O": 0.22, "Si": 0.0, "Hf": 0.06, "Ga": 0.02, "Ti": 0.69}, "threshold_shift_V": 0.461, "largest_force_left_eV_per_angstrom": 0.103, "dopants": {"Ga": {"effective_coordination_number": 3.96, "oxygen_bond_angstrom": 1.848, "share_of_its_oxygens_on_Si": 0.24, "share_of_its_oxygens_on_Hf": 0.76}, "Ti": {"effective_coordination_number": 4.11, "oxygen_bond_angstrom": 1.856, "share_of_its_oxygens_on_Si": 0.12, "share_of_its_oxygens_on_Hf": 0.75}}, "Si_O_Si_bridges": 44, "oxygens_on_one_Si": 8, "O_O_bonds": 0}, "structure_from_the_learned_potentials": {"cell_angstrom": [10.5, 10.5, 29.0], "elements": "O O O Si O O Si O O Si Si Si O O Si Si O Si O Si O Si Si Si O O Si O Si O O O Si Si O O Si O O Si O O Si O O O O O O O O O O Si O Si Si O O Si O O O O O O O O Si O O O O Hf Hf O O O O O O O O Hf Hf O O Hf O O O Hf O O O O Hf Hf O O O O Hf O Hf O O O Hf O Hf Hf O O O O O Hf Hf Hf O O O Hf Hf O O Hf O Hf O O O Hf O Hf O O O O Hf O Hf O O O O Ga Ti O Ga Ga Ga O Ti O O O O O O Ga O Ga O", "tags": "011011110011110001000010000011011101011110111101000011001110011110001010212112212221211212111111112222111222212212111221122122111222221121122211111111111111111111111", "positions_angstrom": [[9.99, 1.163, 5.517], [7.574, 0.521, 11.198], [6.304, 8.173, 13.278], [6.334, 0.602, 7.307], [10.04, 8.352, 9.519], [0.372, 5.297, 16.326], [9.609, 6.269, 12.976], [2.507, 0.942, 11.531], [8.33, 4.993, 8.01], [7.31, 4.896, 9.274], [0.977, 1.466, 8.931], [6.094, 7.769, 9.744], [1.33, 1.023, 13.638], [0.453, 1.657, 10.442], [10.016, 8.405, 7.898], [2.273, 7.023, 7.127], [2.165, 5.665, 6.229], [8.968, 8.325, 10.748], [5.89, 4.426, 8.593], [10.462, 2.546, 6.306], [2.137, 4.033, 8.298], [7.879, 7.685, 6.084], [4.19, 5.175, 11.943], [8.198, 4.75, 6.393], [9.816, 9.944, 7.397], [5.176, 10.099, 6.755], [4.969, 8.501, 6.977], [7.59, 0.715, 6.288], [8.606, 0.202, 12.382], [6.868, 6.375, 9.65], [8.616, 7.689, 7.521], [5.565, 4.369, 12.027], [1.393, 4.642, 12.143], [0.99, 1.549, 12.066], [2.608, 6.528, 8.652], [7.777, 4.052, 10.55], [9.007, 10.452, 6.072], [9.69, 1.429, 12.559], [3.833, 5.234, 10.365], [6.384, 0.644, 10.141], [2.928, 4.423, 12.594], [3.49, 7.952, 6.532], [4.897, 8.02, 12.523], [9.152, 6.965, 11.582], [9.444, 9.449, 11.837], [7.798, 0.098, 13.775], [8.546, 9.016, 5.32], [8.791, 4.897, 12.997], [6.987, 0.029, 8.672], [0.841, 7.789, 7.176], [8.214, 6.169, 5.55], [1.482, 3.083, 5.946], [3.878, 9.291, 12.612], [3.944, 0.271, 11.851], [6.249, 7.796, 6.239], [5.566, 3.624, 7.194], [2.477, 5.158, 9.46], [5.089, 7.638, 10.988], [2.18, 0.662, 8.469], [2.477, 4.132, 6.714], [10.492, 2.224, 7.889], [7.301, 2.662, 12.784], [7.428, 8.616, 10.242], [6.02, 2.238, 10.36], [4.21, 6.534, 13.003], [5.664, 2.043, 7.507], [4.088, 3.887, 6.566], [4.992, 8.235, 8.566], [6.628, 3.296, 11.435], [6.736, 4.058, 6.146], [1.296, 4.938, 10.546], [9.41, 3.754, 5.963], [3.579, 0.268, 21.666], [8.889, 0.436, 19.67], [2.167, 5.524, 22.151], [7.589, 8.843, 16.34], [7.974, 9.178, 19.542], [8.787, 2.026, 23.631], [8.789, 9.022, 23.632], [10.224, 2.003, 19.985], [1.052, 0.275, 21.866], [6.303, 3.776, 21.866], [0.73, 9.025, 23.678], [7.19, 4.262, 16.112], [10.083, 0.274, 23.258], [2.906, 3.452, 17.859], [8.426, 3.442, 17.595], [2.168, 9.024, 22.151], [2.291, 5.205, 19.863], [8.788, 5.526, 23.633], [0.677, 3.219, 12.488], [8.993, 3.631, 19.557], [8.848, 3.328, 15.108], [4.656, 8.054, 15.473], [6.037, 7.23, 18.394], [3.582, 1.252, 16.0], [4.113, 7.592, 19.561], [6.205, 1.3, 14.113], [8.831, 7.269, 21.674], [3.538, 9.022, 23.624], [8.831, 0.27, 21.675], [0.729, 2.025, 23.679], [1.382, 9.054, 18.026], [4.742, 1.292, 12.837], [4.17, 3.479, 16.166], [6.304, 0.277, 21.866], [3.578, 3.772, 21.668], [1.05, 3.774, 21.863], [4.831, 7.274, 23.253], [8.038, 6.068, 16.717], [7.419, 9.025, 22.159], [2.166, 2.025, 22.15], [4.94, 1.932, 19.438], [5.977, 2.025, 23.679], [4.36, 9.395, 17.907], [5.502, 4.969, 15.102], [5.501, 10.334, 15.224], [4.83, 0.273, 23.251], [10.083, 3.774, 23.257], [1.14, 1.892, 18.574], [2.452, 2.121, 20.102], [1.052, 7.274, 21.865], [6.304, 7.276, 21.868], [3.928, 3.626, 19.67], [4.831, 3.774, 23.252], [5.978, 5.524, 23.68], [2.397, 9.003, 19.952], [1.86, 5.344, 17.892], [9.426, 7.178, 14.304], [7.418, 2.026, 22.158], [3.536, 2.022, 23.621], [3.538, 5.526, 23.623], [0.731, 5.523, 23.678], [10.083, 7.274, 23.257], [10.067, 7.844, 17.505], [7.894, 7.923, 17.961], [3.58, 7.27, 21.666], [7.71, 2.039, 19.939], [4.784, 5.513, 19.884], [8.828, 3.773, 21.675], [7.418, 5.525, 22.16], [5.977, 9.027, 23.679], [3.967, 0.211, 19.602], [5.057, 9.129, 20.253], [6.012, 2.6, 15.584], [5.742, 4.197, 17.639], [0.708, 5.862, 12.918], [9.139, 3.154, 13.262], [3.89, 9.789, 16.255], [0.654, 2.109, 16.502], [10.049, 3.618, 16.554], [6.282, 5.471, 18.86], [9.73, 6.722, 16.021], [2.616, 3.275, 14.904], [1.964, 1.674, 15.189], [2.409, 0.396, 18.227], [4.963, 10.462, 10.571], [3.272, 5.407, 16.326], [2.113, 9.353, 16.163], [7.788, 5.287, 19.868], [2.449, 7.26, 18.128], [4.308, 6.342, 15.154], [10.409, 0.025, 18.416], [6.428, 8.756, 14.986], [0.288, 3.943, 18.473]]}, "structure_after_r2SCAN": {"cell_angstrom": [10.5, 10.5, 29.0], "elements": "O O O Si O O Si O O Si Si Si O O Si Si O Si O Si O Si Si Si O O Si O Si O O O Si Si O O Si O O Si O O Si O O O O O O O O O O Si O Si Si O O Si O O O O O O O O Si O O O O Hf Hf O O O O O O O O Hf Hf O O Hf O O O Hf O O O O Hf Hf O O O O Hf O Hf O O O Hf O Hf Hf O O O O O Hf Hf Hf O O O Hf Hf O O Hf O Hf O O O Hf O Hf O O O O Hf O Hf O O O O Ga Ti O Ga Ga Ga O Ti O O O O O O Ga O Ga O", "tags": "011011110011110001000010000011011101011110111101000011001110011110001010212112212221211212111111112222111222212212111221122122111222221121122211111111111111111111111", "positions_angstrom": [[9.99, 1.163, 5.517], [7.286, 0.306, 11.37], [6.151, 8.146, 13.267], [6.334, 0.602, 7.307], [10.043, 8.317, 9.515], [0.174, 4.868, 16.283], [9.571, 6.088, 12.928], [2.419, 0.876, 11.368], [8.33, 4.993, 8.01], [7.31, 4.896, 9.274], [0.828, 1.186, 8.816], [6.081, 7.739, 9.738], [1.121, 0.69, 13.414], [0.253, 1.278, 10.317], [10.016, 8.405, 7.898], [2.273, 7.023, 7.127], [2.165, 5.665, 6.229], [8.961, 8.239, 10.734], [5.89, 4.426, 8.593], [10.462, 2.546, 6.306], [2.137, 4.033, 8.298], [7.879, 7.685, 6.084], [4.136, 5.09, 11.899], [8.198, 4.75, 6.393], [9.816, 9.944, 7.397], [5.176, 10.099, 6.755], [4.969, 8.501, 6.977], [7.59, 0.715, 6.288], [8.504, 0.081, 12.402], [6.869, 6.354, 9.666], [8.616, 7.689, 7.521], [5.535, 4.338, 11.96], [1.369, 4.468, 12.075], [0.872, 1.368, 11.892], [2.608, 6.528, 8.652], [7.734, 3.98, 10.519], [9.007, 10.452, 6.072], [9.513, 1.378, 12.42], [3.805, 5.174, 10.327], [6.292, 0.558, 10.137], [2.906, 4.283, 12.542], [3.49, 7.952, 6.532], [4.77, 7.927, 12.479], [9.162, 6.869, 11.558], [9.384, 9.382, 11.815], [7.824, -0.018, 13.854], [8.546, 9.016, 5.32], [8.719, 4.736, 12.917], [6.987, 0.029, 8.672], [0.841, 7.789, 7.176], [8.214, 6.169, 5.55], [1.482, 3.083, 5.946], [3.705, 9.164, 12.472], [3.811, 0.145, 11.718], [6.249, 7.796, 6.239], [5.566, 3.624, 7.194], [2.448, 5.151, 9.444], [5.068, 7.573, 10.959], [1.994, 0.35, 8.322], [2.477, 4.132, 6.714], [10.492, 2.224, 7.889], [7.119, 2.54, 12.752], [7.438, 8.565, 10.202], [5.992, 2.156, 10.315], [4.112, 6.431, 12.939], [5.664, 2.043, 7.507], [4.088, 3.887, 6.566], [4.992, 8.235, 8.566], [6.557, 3.231, 11.387], [6.736, 4.058, 6.146], [1.264, 4.938, 10.52], [9.41, 3.754, 5.963], [3.384, -0.3, 21.55], [8.721, -0.106, 19.558], [1.972, 4.957, 22.035], [7.372, 8.506, 16.376], [7.806, 8.628, 19.509], [8.592, 1.459, 23.515], [8.594, 8.454, 23.516], [10.041, 1.47, 19.849], [0.856, -0.292, 21.75], [6.108, 3.209, 21.75], [0.534, 8.458, 23.562], [6.972, 3.889, 16.003], [9.888, -0.293, 23.142], [2.727, 2.994, 17.73], [8.187, 3.023, 17.498], [1.972, 8.457, 22.036], [2.084, 4.667, 19.782], [8.593, 4.959, 23.517], [0.703, 3.01, 12.26], [8.795, 3.085, 19.452], [8.654, 3.063, 15.016], [4.466, 7.75, 15.437], [5.834, 6.709, 18.318], [3.28, 0.948, 15.815], [3.926, 7.033, 19.499], [6.082, 0.971, 14.0], [8.636, 6.702, 21.558], [3.342, 8.455, 23.508], [8.636, -0.297, 21.559], [0.534, 1.458, 23.563], [1.198, 8.513, 17.906], [4.605, 1.108, 12.752], [3.948, 3.119, 16.005], [6.108, -0.29, 21.75], [3.383, 3.204, 21.552], [0.855, 3.207, 21.747], [4.636, 6.707, 23.137], [7.861, 5.68, 16.594], [7.224, 8.458, 22.043], [1.97, 1.458, 22.035], [4.761, 1.414, 19.358], [5.782, 1.458, 23.564], [4.327, 9.043, 17.783], [5.303, 4.672, 15.013], [5.282, 10.088, 15.178], [4.635, -0.294, 23.136], [9.888, 3.207, 23.141], [0.957, 1.352, 18.415], [2.259, 1.541, 19.955], [0.857, 6.707, 21.749], [6.109, 6.709, 21.752], [3.734, 3.086, 19.556], [4.636, 3.207, 23.136], [5.782, 4.957, 23.564], [2.214, 8.525, 19.831], [1.666, 4.849, 17.813], [9.356, 6.946, 14.281], [7.222, 1.458, 22.042], [3.341, 1.456, 23.506], [3.343, 4.959, 23.507], [0.536, 4.956, 23.562], [9.888, 6.706, 23.141], [9.887, 7.375, 17.465], [7.679, 7.436, 17.893], [3.385, 6.703, 21.551], [7.533, 1.479, 19.813], [4.598, 4.961, 19.814], [8.633, 3.206, 21.559], [7.223, 4.958, 22.044], [5.782, 8.46, 23.563], [3.785, -0.315, 19.484], [4.85, 8.574, 20.157], [5.788, 2.277, 15.421], [5.52, 3.744, 17.515], [0.649, 5.621, 12.926], [8.925, 2.988, 13.181], [3.632, 9.515, 16.233], [0.421, 1.679, 16.363], [9.822, 3.196, 16.493], [6.087, 4.948, 18.784], [9.573, 6.312, 15.946], [2.343, 2.998, 14.757], [1.703, 1.394, 14.978], [2.288, -0.119, 17.988], [4.837, 10.39, 10.438], [3.087, 5.025, 16.252], [1.973, 8.75, 16.079], [7.59, 4.743, 19.782], [2.286, 6.748, 18.082], [4.116, 6.045, 15.134], [10.28, -0.481, 18.32], [6.18, 8.489, 15.047], [0.097, 3.416, 18.376]]}, "run_times": ["melt and quench of 2 cells with the learned potential PET-MAD, 64 runs (165 atoms): 2,139 to 5,651 s each on 4 vCPUs (AMD EPYC, Intel Xeon).", "r²SCAN relaxation, 128 runs (165 atoms): 107 to 778 s each on 16 vCPUs (AMD EPYC, Intel Xeon).", "HSE06 single point, 4 runs (165 atoms): 545 to 797 s each on 16 vCPUs (AMD EPYC)."]}